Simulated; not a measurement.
{"formula": "Zr2Ir2BiAs", "space_group": "Pm", "property": "electric field gradients and quadrupole couplings", "method": {"name": "r²SCAN", "program": "dft", "known_error": "These runs use's own PAW data, which differ from the ground state's."}, "notes": ["Spin–orbit coupling is left out, which can move the gradients at and beside Ir and Bi. In our tests it moved some heavy elements' by next to nothing, and Bi's in Bi₂Se₃ by over half.", "The remaining notes are on the crystal's structure and ground state.", "The ground state's band edges weren't searched for again with spin–orbit coupling, so its gap with that may be too wide. The ground state's two gaps alone don't show whether spin–orbit coupling has inverted the bands.", "Without spin–orbit coupling, the gap in r²SCAN of a compound of Pb, Bi or Po can be far wider than the real one, as it is in PbTe and Bi₂Te₃.", "With spin–orbit coupling a gap in r²SCAN is usually too narrow, unless the bands are inverted, so it needn't be nearer the real one than the gap without."], "caution": "Some of these results are doubtful; see the notes after them.", "values": {"sites": {"Zr1": {"Vzz_1e21_V_per_m2": 0.63, "asymmetry": 0.43, "isotope": "91Zr", "quadrupole_coupling_size_MHz": 2.69, "highest_NQR_line_MHz": 0.779}, "Zr2": {"Vzz_1e21_V_per_m2": -0.188, "asymmetry": 0.93, "isotope": "91Zr", "quadrupole_coupling_size_MHz": 0.798, "highest_NQR_line_MHz": 0.213}, "Zr3": {"Vzz_1e21_V_per_m2": 0.4, "asymmetry": 0.45, "isotope": "91Zr", "quadrupole_coupling_size_MHz": 1.69, "highest_NQR_line_MHz": 0.488}, "Zr4": {"Vzz_1e21_V_per_m2": 1.23, "asymmetry": 0.19, "isotope": "91Zr", "quadrupole_coupling_size_MHz": 5.23, "highest_NQR_line_MHz": 1.56}, "Zr5": {"Vzz_1e21_V_per_m2": 2.47, "asymmetry": 0.17, "isotope": "91Zr", "quadrupole_coupling_size_MHz": 10.5, "highest_NQR_line_MHz": 3.13}, "Zr6": {"Vzz_1e21_V_per_m2": 0.28, "asymmetry": 0.59, "isotope": "91Zr", "quadrupole_coupling_size_MHz": 1.19, "highest_NQR_line_MHz": 0.336}, "Zr7": {"Vzz_1e21_V_per_m2": -0.57, "asymmetry": 0.15, "isotope": "91Zr", "quadrupole_coupling_size_MHz": 2.41, "highest_NQR_line_MHz": 0.72}, "Zr8": {"Vzz_1e21_V_per_m2": -0.84, "asymmetry": 0.97, "isotope": "91Zr", "quadrupole_coupling_size_MHz": 3.59, "highest_NQR_line_MHz": 0.955}, "Ir1": {"Vzz_1e21_V_per_m2": -3.31, "asymmetry": 0.26, "isotope": "191Ir", "quadrupole_coupling_size_MHz": 65.3, "highest_NQR_line_MHz": 33.0}, "Ir2": {"Vzz_1e21_V_per_m2": -1.8, "asymmetry": 0.02, "isotope": "191Ir", "quadrupole_coupling_size_MHz": 35.6, "highest_NQR_line_MHz": 17.8}, "Ir3": {"Vzz_1e21_V_per_m2": -2.2, "asymmetry": 0.87, "isotope": "191Ir", "quadrupole_coupling_size_MHz": 43.4, "highest_NQR_line_MHz": 24.3}, "Ir4": {"Vzz_1e21_V_per_m2": 3.09, "asymmetry": 0.34, "isotope": "191Ir", "quadrupole_coupling_size_MHz": 60.9, "highest_NQR_line_MHz": 31.1}, "Ir5": {"Vzz_1e21_V_per_m2": -0.92, "asymmetry": 0.66, "isotope": "191Ir", "quadrupole_coupling_size_MHz": 18.2, "highest_NQR_line_MHz": 9.74}, "Ir6": {"Vzz_1e21_V_per_m2": -4.21, "asymmetry": 0.44, "isotope": "191Ir", "quadrupole_coupling_size_MHz": 83.0, "highest_NQR_line_MHz": 42.8}, "Ir7": {"Vzz_1e21_V_per_m2": -4.53, "asymmetry": 0.27, "isotope": "191Ir", "quadrupole_coupling_size_MHz": 89.3, "highest_NQR_line_MHz": 45.2}, "Ir8": {"Vzz_1e21_V_per_m2": -0.58, "asymmetry": 0.7, "isotope": "191Ir", "quadrupole_coupling_size_MHz": 11.4, "highest_NQR_line_MHz": 6.17}, "Bi1": {"Vzz_1e21_V_per_m2": 6.74, "asymmetry": 0.08, "Vzz_axis": "at 89° to its shortest bond (to Ir)", "isotope": "209Bi", "quadrupole_coupling_size_MHz": 68.8, "highest_NQR_line_MHz": 11.5}, "Bi2": {"Vzz_1e21_V_per_m2": 7.65, "asymmetry": 0.94, "Vzz_axis": "at 76° to its shortest bond (to Ir)", "isotope": "209Bi", "quadrupole_coupling_size_MHz": 78.1, "highest_NQR_line_MHz": 12.0}, "Bi3": {"Vzz_1e21_V_per_m2": -2.48, "asymmetry": 0.85, "Vzz_axis": "at 17° to its shortest bond (to Ir)", "isotope": "209Bi", "quadrupole_coupling_size_MHz": 25.3, "highest_NQR_line_MHz": 3.96}, "Bi4": {"Vzz_1e21_V_per_m2": 9.22, "asymmetry": 0.62, "Vzz_axis": "towards a neighbouring Ir", "isotope": "209Bi", "quadrupole_coupling_size_MHz": 94.1, "highest_NQR_line_MHz": 15.2}, "As1": {"Vzz_1e21_V_per_m2": -1.55, "asymmetry": 0.9, "isotope": "75As", "quadrupole_coupling_size_MHz": 11.7, "highest_NQR_line_MHz": 6.57}, "As2": {"Vzz_1e21_V_per_m2": -2.63, "asymmetry": 0.02, "isotope": "75As", "quadrupole_coupling_size_MHz": 19.8, "highest_NQR_line_MHz": 9.9}, "As3": {"Vzz_1e21_V_per_m2": 1.37, "asymmetry": 0.95, "isotope": "75As", "quadrupole_coupling_size_MHz": 10.3, "highest_NQR_line_MHz": 5.89}, "As4": {"Vzz_1e21_V_per_m2": -2.31, "asymmetry": 0.94, "isotope": "75As", "quadrupole_coupling_size_MHz": 17.4, "highest_NQR_line_MHz": 9.89}}}, "structure": {"cell": {"a": 10.89, "b": 4.443, "c": 10.911, "beta": 109.5}, "sites": [["Zr", "1a", 0, 0, 0], ["Zr", "1a", 0.2417, 0, 0.7544], ["Zr", "1a", 0.4909, 0, 0.5081], ["Zr", "1a", 0.7497, 0, 0.27], ["Zr", "1b", 0.1206, 0.5, 0.3921], ["Zr", "1b", 0.3748, 0.5, 0.1343], ["Zr", "1b", 0.6141, 0.5, 0.8768], ["Zr", "1b", 0.874, 0.5, 0.6327], ["Ir", "1a", 0.0007, 0, 0.7543], ["Ir", "1a", 0.2411, 0, 0.5134], ["Ir", "1a", 0.5049, 0, 0.2678], ["Ir", "1a", 0.745, 0, 0.0067], ["Ir", "1b", 0.1237, 0.5, 0.1218], ["Ir", "1b", 0.3623, 0.5, 0.875], ["Ir", "1b", 0.6102, 0.5, 0.6245], ["Ir", "1b", 0.8739, 0.5, 0.3943], ["Bi", "1a", 0.2449, 0, 0.2586], ["Bi", "1a", 0.4953, 0, 0.009], ["Bi", "1a", 0.7444, 0, 0.7546], ["Bi", "1b", 0.8728, 0.5, 0.1345], ["As", "1a", 0.9963, 0, 0.5113], ["As", "1b", 0.1228, 0.5, 0.8803], ["As", "1b", 0.3676, 0.5, 0.6331], ["As", "1b", 0.6207, 0.5, 0.3873]], "relaxed_in": "r²SCAN", "starting_structure": "a calculated one from the Open Quantum Materials Database"}, "ground_state": {"method": "r²SCAN", "program": "dft", "energy_above_hull_meV_per_atom": 30, "magnetic_order": "none"}, "notes_on_the_results": {"notes": ["The gradients are for atoms at rest. Vzz is the tensor's principal value of largest size. A coupling is the size of eQVzz/h, for the isotope's tabulated quadrupole moment Q (Stone, IAEA, INDC(NDS)-0833, 2021, and for Bi arXiv:2503.19488). A site's number counts its element's sites in the structure's order.", "By Löwdin's projections in the DFT code, Bi1's p orbital along the axis of Vzz holds 1.19 electrons, and the two across it 1.21 each on average; Bi2's p orbital along the axis of Vzz holds 1.19 electrons, and the two across it 1.20 each on average; Bi4's p orbital along the axis of Vzz holds 1.19 electrons, and the two across it 1.21 each on average. These counts move charge from anions to cations, so they compare only between sites with like neighbours, and to about 0.03 electron. In our tests an imbalance of under 0.2 electron followed the gradient poorly.", "The gradient at Ir1, Ir2, Ir3, Ir4, Ir5, Ir6, Ir7 and Ir8 is less sure than the known error says.", "Where the asymmetry is near 1, Vzz's sign and axis say little."]}, "run_times": {"this_property": ["r²SCAN single point with electric field gradients (24 atoms, 84 k-points): 2.7 min on 4 vCPUs (Intel Xeon).", "r²SCAN single point (24 atoms, 84 k-points): 29 s on 16 vCPUs (AMD EPYC).", "Together these used 19 vCPU-minutes."]}}